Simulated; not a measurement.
{"formula": "ZnIn2S4", "space_group": "R3m", "property": "relaxed structure and formation energy", "method": {"name": "r²SCAN+rVV10", "program": "dft", "known_error": "On layered crystals in our tests, it missed measured formation enthalpies by 0.08 eV per atom and volumes by 1.9% on average. Its competing phases and elements may have used any of our builds. Put on one zero, their energies agreed within 0.13 meV per atom in nine of ten, but about one magnetic run in fifty ended in another state."}, "notes": ["The hull is built from a list of measured and predicted phases of these elements, in the same method. Most of those were relaxed by a learned potential and then loosely by DFT, which in a few left the potential's cell as it was.", "A label such as In1 counts that element's sites, in the structure's order.", "The formation energy is relative to hcp Zn, fcc In and orthorhombic S₈.", "A real form can lie above another if it is made at high pressure or temperature. DFT can also misrank two forms, as r²SCAN puts rutile above anatase, and hcp Co above bcc."], "caution": "Some of these results are doubtful; see the notes after them.", "structure": {"cell": {"a": 3.875, "c": 36.669}, "sites": [["Zn", "3a", 0, 0, 0], ["In", "3a", 0, 0, 0.2292], ["In", "3a", 0, 0, 0.4542], ["S", "3a", 0, 0, 0.092], ["S", "3a", 0, 0, 0.3473], ["S", "3a", 0, 0, 0.5207], ["S", "3a", 0, 0, 0.9299]], "relaxed_in": "r²SCAN+rVV10", "before_relaxation": {"source": "a measured one from the Crystallography Open Database", "space_group": "R3m", "cell": {"a": 3.85, "c": 37.06}, "sites": [["Zn", "3a", 0, 0, 0], ["In", "3a", 0, 0, 0.23], ["In", "3a", 0, 0, 0.459], ["S", "3a", 0, 0, 0.102], ["S", "3a", 0, 0, 0.356], ["S", "3a", 0, 0, 0.524], ["S", "3a", 0, 0, 0.937]]}}, "values": {"formation_energy_eV_per_atom": -0.759, "energy_above_hull_meV_per_atom": 79, "cohesive_energy_eV_per_atom": 3.51, "band_gap_eV": 0.56, "gap_is_direct": true, "least_direct_gap_eV": 0.56, "density_g_per_cm3": 4.42, "volume_Å3_per_atom": 22.71, "magnetic_order": "none", "dimensions_of_bonding": 2, "is_polar": true, "nearest_neighbours_Å": {"Zn–S": 2.3, "In–S": 2.44}, "neighbours": {"Zn": "4 S (3 at 2.30 and 1 at 2.57 Å) [ZnS₄ tetrahedron, uneven bonds, angles 103 to 115°]", "In1": "6 S (3 at 2.56 and 3 at 2.71 Å) [InS₆ octahedron, angles 85 to 98°]", "In2": "4 S (1 at 2.44 and 3 at 2.47 Å) [InS₄ tetrahedron, angles 103 to 115°]", "S1": "3 In at 2.47 Å", "S2": "3 Zn at 2.30 Å", "S3": "4 In (1 at 2.44 and 3 at 2.71 Å)", "S4": "3 In at 2.56 Å and 1 Zn at 2.57 Å"}, "shortest_distances_of_other_pairs_Å": {"Zn–Zn": 3.88, "In–In": 3.88}, "lowest_mixture_of_other_formulas": [{"formula": "In2S3", "space_group": "I4_1/amd", "share_of_atoms": 0.714, "formation_energy_eV_per_atom": -0.772, "structure_is_from": "the Materials Project"}, {"formula": "ZnS", "space_group": "F-43m", "share_of_atoms": 0.286, "formation_energy_eV_per_atom": -0.973, "structure_is_from": "the Materials Project"}], "energy_above_that_mixture_meV_per_atom": 71}, "measured": ["Measured at an unlisted temperature: a = 3.850 Å and c = 37.060 Å (Lappe et al., Zeitschrift für Kristallographie 117, 146, 1962; COD 8103710). The relaxed volume is 0.2% larger. In the measured cell, the relaxed fractional coordinates put every atom within 0.19 Å of its measured place.", "The measured optical gap is 2.99 eV, from a fit that assumes a direct allowed transition, at 91 K, by optical absorption, on a single crystal, taken here to be of the form with space group R3m (Shionoya and Ebina, Journal of the Physical Society of Japan, 1964).", "Measured: band gap 2.86 eV (single crystal, optical absorption at room temperature).", "Measured: band gap 2.86 eV (300 K, direct, allowed, optical).", "Measured: density 4.38 g/cm³ ((III)a layered polytype).", "Measured: volume 22.65 Å³/atom (diffraction)."], "notes_on_the_results": {"notes": ["DFT reaches this structure both by itself and after a learned potential has taken the relaxation's first steps. No distortion of lower symmetry was looked for, except any that an order of spins or orbitals brings, so the crystal may be unstable against one.", "With a gap as narrow as this crystal's, r²SCAN+rVV10 can put the wrong valley lowest, as it does in Ge.", "Through its 4 S, Zn shares corners with 6 Zn (Zn–S–Zn 115°) and 3 In. Through its 6 S, In1 shares edges with 6 In, and corners with 3 Zn and 3 In (In–S–In 124°). Through its 4 S, In2 shares corners with 9 In (In–S–In 103 to 124°).", "The strongest bonds, judged by their lengths, form layers, and the shortest contact between those is Zn–S at 3.37 Å.", "The crystal lies 79 meV per atom above another structure of this formula, one from the Materials Project in space group Fd-3m. That structure has a formation energy of −0.838 eV per atom and 21.3 Å³ per atom, and is listed with 14 atoms in its primitive cell. On its own mesh of k-points, that structure's gap is 1.9 eV in r²SCAN+rVV10. The Materials Project or the COD lists a sample in that space group.", "No moments survive from a start with parallel spins.", "The band gap is direct, at Γ. The valence bands are as high at the zone-boundary point k = (0, 0, 1.5), to within 0.01 eV. Here k is in the reciprocal axes of the conventional cell.", "At its size, the gap in r²SCAN+rVV10 is typically 20 to 40% too narrow, by our tests, and can be under half the real one."]}, "run_times": {"relaxation_and_ground_state": ["r²SCAN+rVV10 single point, 4 runs (7 atoms): from 9 s (100 k-points, spin-polarised) to 13 s (392 k-points) on 4 vCPUs (AMD EPYC), summing to 43 s.", "r²SCAN+rVV10 relaxation, 3 runs (7 atoms): from 8 s (100 k-points, 4 steps) to 21 s (128 k-points, 8 steps) on 4 vCPUs (AMD EPYC), summing to 39 s.", "r²SCAN+rVV10 relaxation (7 atoms, 256 k-points, 2 steps): 7 s on 16 vCPUs (AMD EPYC).", "r²SCAN+rVV10 single point with band energies, 2 runs (7 atoms, 128 k-points): 9 s (bands at 7 k-points) and 15 s (bands at 88 k-points) on 4 vCPUs (AMD EPYC).", "Together these used 8.9 vCPU-minutes."]}}